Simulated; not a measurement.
{"formula": "Co4AlS8", "space_group": "F-43m", "property": "optical response and colour of a metal", "method": {"name": "r²SCAN", "program": "dft", "known_error": "In our tests on 21 metals, its reflectance near 633 nm missed the measured one by 4 percentage points in the median, but by 19 to 28 in copper, TiN and AuAl₂, and in an earlier test by 38 in VN."}, "notes": ["The spectrum is that of independent particles, without local fields or spin–orbit coupling. The free electrons' damping isn't calculated, but taken as 0.1 eV. The transitions between bands are smeared by 0.1 eV, and their lifetimes, which would smooth peaks and dips, are left out.", "A reflectance is a flat surface's at normal incidence, and the colour is that of its mirror reflection in daylight. They and ε are means over polarisations. The film is free-standing and has that mean ε, and the sunlight is AM1.5G. The sphere is far smaller than the wavelength, and a value for a range is a mean over photon energy.", "These are the figures of the magnetic order that is given, and can change much with that order. The plasma energy and colour can be far off if the moments are false.", "The lowest plasmon is taken as the first energy at which ε₁ rises through zero with an ε₂ under 2, or under 5 if that zero is sharp. The strongest peak of energy loss can lie far higher. Over 8 eV ε₁ often grazes zero, so the plasmon can be many eV wide, and another zero could have counted. Its energy hasn't been tested against measurement."], "caution": "The crystal's structure or ground state is in some doubt; see the notes after the results.", "structure": {"cell": {"a": 9.532}, "sites": [["Co", "16e", 0.3793, 0.3793, 0.3793], ["Al", "4a", 0, 0, 0], ["S", "16e", 0.1369, 0.1369, 0.1369], ["S", "16e", 0.6104, 0.6104, 0.6104]], "relaxed_in": "r²SCAN", "starting_structure": "a guess, made by putting other elements into a structure that a learned potential had relaxed, and scaling its cell"}, "values": {"unscreened_plasma_energy_of_free_electrons_eV": 1.08, "lowest_plasmon_eV": 21.76, "interband_onset_eV": null, "reflectance_percent": {"450 nm": 42, "550 nm": 43, "633 nm": 44, "650 nm": 43}, "permittivity_at_633_nm": {"ε1": 12, "ε2": 15}, "interband_ε2": {"0.5 eV": 11, "0.75 eV": 4.0, "1 eV": 2.8, "1.25 eV": 3.1, "1.5 eV": 9.1, "2 eV": 15, "3 eV": 7.5, "5 eV": 6.0}, "colour_CIELAB": {"L*": 71, "a*": 0, "b*": 3, "C*": 4}, "sunlight_absorbed_by_an_opaque_piece_percent": 62, "daylight_through_a_10_nm_film_percent": 30, "absorption_of_a_small_sphere_in_water_um2_per_um3": {"400 to 700 nm": 15, "700 to 1350 nm": 2.4}, "mean_interband_ε2_from_800_to_2500_nm": 4.8}, "ground_state": {"method": "r²SCAN", "program": "dft", "energy_above_hull_meV_per_atom": 59, "magnetic_order": "ferromagnetic"}, "notes_on_the_results": {"notes": ["The mean ε₁ first rises through zero at 0.55 eV, but with an ε₂ of 8.5 that is too damped to count as a plasmon. The lowest zero that is sharp, or has little loss, is the plasmon at 21.76 eV.", "Up to 8 eV, the mean ε₂ of the transitions between bands has local peaks of 15 at 2.1 eV, 9.0 at 3.8 eV and 7.3 at 5.9 eV. It is already over 1 at 0.3 eV, the lowest energy that is looked at, so no onset is given. A clear window, in which it stays under 1 just above the plasmon, is looked for only where the plasmon lies under 5 eV.", "Between 0.5 and 5 eV, a small sphere of it in water absorbs with its most prominent peak at 4.16 eV, where its cross-section for each volume is 49 μm² per μm³ and ε is 0.90 + 5.8i. The sphere's plasmon needs ε₁ near −3.5 and a small ε₂.", "The remaining notes are on the crystal's structure and ground state.", "DFT often gives a metal weak moments that the real one lacks, so this one's may not be real.", "The ground state's Fermi level lies less than 0.1 eV below a gap of about 0.9 eV, with 1 hole between them for every 13 atoms."]}, "run_times": {"this_property": ["r²SCAN single point with independent-particle optics (13 atoms, 432 k-points, 145 bands, k·p interpolation between the k-points, spin-polarised): 2.7 min on 4 vCPUs (AMD EPYC)."]}}